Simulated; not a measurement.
{"material": "amorphous Bi₅₉Hf₂₂Nb₁₉ oxide", "family": "optical oxide films and glasses", "design": {"base": "Bi", "second": "Hf", "second_percent": 22, "third": "Nb", "third_percent": 19, "fourth": null, "fourth_percent": 0}, "nominal_atomic_percent": {"Bi": 21.07, "Hf": 7.86, "Nb": 6.79, "O": 64.29}, "method": "One cell of this glass, which learned potentials quenched from the melt and DFT then relaxed. One cell's values scatter about the glass's. Springs kept the hot anions from pairing. So fast a quench leaves more disorder than a real glass has, and the composition may really crystallise or unmix. VASP then calculated the cells in r²SCAN+rVV10 at one k-point, without spin. A cell counts as relaxed if no force is over 0.15 eV/Å. A learned potential proposes how the ions follow a strain or a field, and directions in which it slides are pinned. That can leave one cell's modulus a fifth too high. The moduli are Voigt's averages, an upper bound. Neighbours are counted within 1.32 times the cation's usual distance to its three nearest anions, and their means are over the cations. The mean bond length averages each kind of bond's median. The formation energy is from the elements' crystals and molecules, whose runs had their own cutoff and k-meshes, with no correction. The electrons' responses are plain r²SCAN's. ε∞ and the Born charges are from our DFT code, by perturbation theory on a 3×3×3 mesh, and the ions' part of κ from its r²SCAN+rVV10 forces at one k-point. For the charges and the ions' part, our DFT code first relaxed each cell's atoms and volume again, in r²SCAN+rVV10. ε∞, the other values and any relaxed structure shown are of the cells as VASP had relaxed them. The spectrum is VASP's, of independent electrons on a 2×2×2 mesh, with the empty bands raised by HSE06's shift. Tauc's line is fitted where α is 30,000 to 200,000 per cm, and no gap is given where it ends well below the cells' lowest transitions. The index is at 633 nm, from our DFT code's ε∞, with that spectrum's dispersion.", "check_against_measurements": {"summary": "Against measurements on dense films and bulk glasses of oxides and oxynitrides, this method's mean error, and its root-mean-square error in a change, were: density 1% low and 5% (45 cases); Young's modulus 18% low and 21% (29 cases); index 1% high and 3% (34 cases); dielectric constant κ 3% low and 37% (76 cases); Tauc gap 13% low and 23% (31 cases, and 1 with no value). Over amorphous materials of all sorts, they were 1% high and 2% for 50 bond lengths, and 1% high and 13% for 53 coordination numbers. No formation energy or thermal conductivity was compared. Those cases had ε∞, the Born charges and the forces from VASP, so the index and κ with our DFT code's haven't been compared with measurements.", "properties": {"density": {"bar": "met", "least_change_taken_as_resolved": "12%"}, "Young's modulus": {"bar": "missed, with an error in a change of 21% (23% among films), against a bar of 11% and 64% for predicting no change", "least_change_taken_as_resolved": "26%"}, "refractive index": {"bar": "missed, with an error in a change of 4.1% among films, against a bar of 3.5% and 19% for predicting no change", "least_change_taken_as_resolved": "7%"}, "dielectric constant κ": {"bar": "missed, with an error in a change of 37% (45% among films), against a bar of 15% and 90% for predicting no change", "least_change_taken_as_resolved": "57%"}, "Tauc gap": {"bar": "missed, with an error in a change of 23%, against a bar of 9% and 39% for predicting no change", "least_change_taken_as_resolved": "26%"}, "mean bond length": {"bar": "missed, with an error in a change of 2.7% among films, against a bar of 2% and 22% for predicting no change", "least_change_taken_as_resolved": "4%"}, "mean coordination number": {"bar": "missed, with an error in a change of 13% (15% among films), against a bar of 10% and 69% for predicting no change", "least_change_taken_as_resolved": "17%"}}}, "doubts": ["Our DFT code's relaxation rearranged it, moving an atom by 1.1 Å, so the ions' part of its κ is of a different structure from its other values."], "atoms_in_the_cell": {"Bi": 22, "Hf": 8, "Nb": 6, "O": 64}, "density_g_per_cm3": 8.037, "youngs_modulus_gpa": 62.8, "mean_coordination": 5.528, "mean_bond_length_angstrom": 2.194, "formation_energy_ev_per_atom": -2.236, "static_dielectric_constant": 24.64, "refractive_index": 2.298, "tauc_gap_ev": 3.668, "bulk_modulus_gpa": 52.245, "shear_modulus_gpa": 24.16, "electronic_dielectric_constant": 4.974, "hse06_gap_between_levels_at_gamma_ev": 3.52, "failures": [], "structure_from_the_learned_potential": {"cubic_cell_side_angstrom": 11.79, "positions_angstrom": {"Bi": [[3.677, 1.746, 7.223], [4.319, 6.352, 3.894], [10.163, 5.389, 1.018], [1.473, 11.452, 0.853], [7.463, 6.632, 10.557], [2.301, 3.401, 1.261], [0.807, 0.866, 4.187], [6.495, 8.888, 5.724], [1.315, 9.279, 4.582], [9.851, 5.493, 7.622], [4.565, 10.852, 3.258], [7.06, 0.771, 5.251], [9.987, 9.588, 6.524], [4.299, 7.82, 0.223], [1.149, 5.126, 9.797], [6.447, 4.194, 5.728], [4.434, 0.059, 11.243], [4.817, 4.188, 10.616], [6.523, 4.451, 1.899], [10.846, 11.325, 9.662], [3.249, 6.708, 7.289], [7.071, 11.608, 8.641]], "Hf": [[10.643, 8.014, 10.17], [7.103, 7.917, 2.161], [1.979, 9.161, 9.908], [9.358, 6.884, 4.561], [7.717, 10.039, 11.527], [9.717, 3.624, 4.131], [8.295, 3.25, 9.696], [9.777, 10.411, 2.961]], "Nb": [[10.699, 1.71, 7.133], [10.751, 2.03, 0.73], [0.973, 5.801, 4.042], [7.623, 0.809, 2.022], [3.807, 10.344, 6.934], [0.605, 7.941, 1.546]], "O": [[0.88, 7.278, 9.592], [2.34, 9.775, 7.966], [1.972, 10.971, 3.435], [10.483, 2.159, 5.326], [5.853, 9.148, 3.153], [6.048, 0.828, 3.346], [8.792, 11.306, 10.254], [11.493, 9.45, 2.176], [0.04, 9.713, 10.711], [0.413, 6.0, 2.028], [10.941, 7.371, 0.349], [7.331, 2.408, 1.288], [8.126, 6.434, 0.837], [8.021, 4.764, 8.308], [11.14, 11.177, 4.325], [9.987, 2.921, 2.261], [7.127, 4.367, 10.915], [3.094, 0.208, 5.969], [0.465, 1.297, 2.157], [5.185, 6.196, 10.843], [9.461, 0.305, 1.516], [9.801, 0.108, 7.372], [9.568, 2.617, 11.187], [6.399, 8.447, 0.167], [0.034, 4.278, 4.354], [9.267, 8.943, 4.226], [11.581, 0.587, 11.523], [10.482, 9.299, 8.587], [7.952, 10.005, 6.741], [3.712, 8.345, 10.063], [6.181, 10.567, 10.235], [5.492, 6.53, 1.971], [5.151, 9.122, 7.433], [9.588, 5.437, 3.046], [4.675, 0.074, 8.073], [1.9, 6.38, 5.636], [4.06, 10.567, 1.048], [6.712, 11.507, 0.873], [5.61, 10.816, 5.453], [8.359, 11.67, 3.743], [1.892, 7.891, 3.085], [8.444, 9.434, 1.624], [7.011, 1.89, 9.254], [4.736, 5.748, 6.189], [2.798, 1.405, 0.529], [2.556, 10.999, 10.573], [7.814, 2.891, 4.384], [9.859, 6.192, 9.794], [3.347, 9.306, 5.353], [11.381, 7.129, 4.359], [2.674, 5.176, 3.262], [9.153, 5.018, 5.538], [2.689, 4.998, 8.411], [5.436, 4.502, 3.862], [7.473, 6.926, 3.855], [0.246, 3.369, 0.355], [4.734, 3.782, 0.889], [1.809, 8.413, 0.264], [2.624, 4.688, 11.278], [9.964, 2.928, 8.367], [5.383, 2.32, 6.087], [9.299, 7.406, 6.586], [8.799, 8.595, 10.667], [0.653, 1.474, 7.431]]}}, "structure_relaxed_by_dft": {"cubic_cell_side_angstrom": 11.627, "positions_angstrom": {"Bi": [[3.56, 1.82, 7.126], [4.425, 6.284, 3.758], [10.076, 5.241, 0.806], [1.354, 11.075, 0.836], [7.267, 6.731, 10.375], [2.327, 3.458, 1.345], [0.874, 0.794, 4.059], [6.349, 8.735, 5.633], [1.333, 9.063, 4.45], [9.766, 5.515, 7.506], [4.68, 10.756, 2.99], [7.086, 0.724, 5.351], [9.889, 9.522, 6.353], [4.221, 7.938, 0.272], [1.057, 5.05, 9.462], [6.445, 4.195, 5.753], [4.213, 0.2, 11.058], [4.621, 4.241, 10.316], [6.47, 4.34, 1.658], [10.799, 11.211, 9.421], [3.198, 6.77, 7.139], [6.998, 11.471, 8.602]], "Hf": [[10.458, 7.973, 10.137], [7.089, 7.797, 2.066], [1.913, 9.088, 9.709], [9.375, 6.779, 4.369], [7.779, 10.187, 11.606], [9.635, 3.461, 3.984], [8.167, 3.335, 9.522], [9.817, 10.401, 2.893]], "Nb": [[10.581, 1.784, 6.967], [10.315, 1.752, 0.797], [1.103, 5.577, 3.914], [7.389, 0.994, 2.099], [3.736, 10.258, 6.8], [0.701, 7.659, 1.594]], "O": [[0.843, 7.206, 9.438], [2.215, 9.663, 7.78], [2.115, 10.72, 3.301], [10.566, 2.002, 5.095], [5.658, 8.835, 3.111], [6.066, 1.151, 3.49], [8.744, 11.289, 10.051], [11.546, 9.253, 2.281], [0.026, 9.64, 10.696], [0.681, 5.681, 1.781], [10.749, 7.29, 0.478], [6.658, 2.078, 0.858], [8.028, 6.309, 0.767], [7.87, 4.853, 8.123], [11.246, 10.855, 4.632], [9.008, 2.354, 2.32], [6.924, 4.404, 10.719], [2.966, 0.248, 5.845], [11.231, 0.456, 2.308], [4.965, 6.258, 10.538], [8.975, 0.021, 1.112], [9.614, 0.243, 7.286], [9.38, 2.738, 11.075], [6.382, 8.456, 0.178], [0.111, 4.071, 4.126], [9.425, 8.855, 4.187], [11.426, 0.721, 11.299], [10.428, 9.156, 8.5], [7.831, 9.95, 6.529], [3.727, 8.539, 9.939], [6.169, 10.802, 10.424], [5.533, 6.345, 1.806], [5.114, 9.111, 7.417], [9.466, 5.19, 2.844], [4.502, 0.133, 8.045], [1.759, 6.193, 5.594], [3.863, 10.286, 0.85], [6.477, 11.044, 1.477], [5.475, 10.686, 5.283], [8.41, 11.564, 3.762], [2.117, 7.582, 2.994], [8.536, 9.195, 1.723], [6.957, 1.961, 8.977], [4.752, 5.893, 6.08], [2.642, 1.282, 0.924], [2.329, 11.004, 10.336], [7.895, 2.814, 4.795], [9.678, 6.128, 9.772], [3.362, 9.034, 5.347], [11.346, 6.962, 3.811], [2.804, 4.897, 3.277], [9.321, 4.938, 5.389], [2.772, 4.984, 8.29], [5.595, 4.449, 3.78], [7.485, 6.868, 3.794], [11.483, 3.067, 1.304], [4.507, 3.854, 0.803], [1.785, 8.242, 0.233], [2.375, 4.474, 11.011], [9.852, 3.07, 8.164], [5.35, 2.352, 6.119], [9.23, 7.331, 6.377], [8.655, 8.653, 10.591], [0.667, 1.528, 7.397]]}}, "run_times": ["r²SCAN response to a field in our DFT code, 8 runs (100 to 101 atoms): 37 to 49 s each on one H100.", "r²SCAN+rVV10 relaxation in our DFT code, 4 runs (100 to 101 atoms): 85 to 472 s each on 8 vCPUs (AMD EPYC, Intel Xeon).", "r²SCAN+rVV10 force constants in our DFT code, along moves proposed by the learned potential PET-MAD-S 1.6, 4 runs (100 to 101 atoms): 167 to 619 s each on 8 vCPUs (AMD EPYC, Intel Xeon)."]}